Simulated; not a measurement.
{"formula": "ScNb2Al4", "space_group": "I4/mmm", "property": "electric field gradients and quadrupole couplings", "method": {"name": "r²SCAN", "program": "dft", "known_error": "In our tests on 74 crystals, 83 quadrupole couplings of various elements lay typically 10% from the measured ones, and within 25% four times in five, though small ones can be far off."}, "notes": ["The gradients are for atoms at rest. Vzz is the tensor's principal value of largest size. A coupling is the size of eQVzz/h, for the isotope's tabulated quadrupole moment Q (Stone, IAEA, INDC(NDS)-0833, 2021)."], "caution": "Some of these results are doubtful; see the notes after them.", "values": {"sites": {"Sc": {"Vzz_1e21_V_per_m2": 1.6, "asymmetry": 0.0, "isotope": "45Sc", "quadrupole_coupling_size_MHz": 8.5, "highest_NQR_line_MHz": 1.82}, "Nb": {"Vzz_1e21_V_per_m2": -8.46, "asymmetry": 0.0, "isotope": "93Nb", "quadrupole_coupling_size_MHz": 65.4, "highest_NQR_line_MHz": 10.9}, "Al": {"Vzz_1e21_V_per_m2": -3.49, "asymmetry": 0.29, "Vzz_axis": "at right angles to c", "isotope": "27Al", "quadrupole_coupling_size_MHz": 12.4, "highest_NQR_line_MHz": 3.65}}}, "structure": {"cell": {"a": 6.766, "c": 5.448}, "sites": [["Sc", "2a", 0, 0, 0], ["Nb", "4d", 0, 0.5, 0.25], ["Al", "8h", 0.3031, 0.3031, 0]], "relaxed_in": "r²SCAN", "starting_structure": "a calculated one, made by putting other elements into a structure from the Materials Project or the Crystallography Open Database and relaxing it with the learned potential PET-OMat"}, "ground_state": {"method": "r²SCAN", "program": "dft", "energy_above_hull_meV_per_atom": 17, "magnetic_order": "none"}, "notes_on_the_results": {"notes": ["By Löwdin's projections, Al's p orbital along the axis of Vzz holds 0.88 electrons, and the two across it 0.74 each on average. These counts move charge from anions to cations, so they compare only between sites with like neighbours, and to about 0.03 electron. In our tests an imbalance of under 0.2 electron followed the gradient poorly.", "At Sc and Nb, a coarser mesh of k-points may change the gradient by up to a quarter, or by 0.04 × 10²¹ V/m² where it is small."]}, "run_times": {"this_property": ["r²SCAN single point with electric field gradients (7 atoms, 15×15×15 k-mesh): 8 s on 16 vCPUs (AMD EPYC).", "r²SCAN single point with electric field gradients (7 atoms, 1,536 k-points): 10 s on 4 vCPUs (AMD EPYC).", "r²SCAN single point (7 atoms, 9×9×9 k-mesh): 10 s on 4 vCPUs (AMD EPYC).", "Together these used 3.5 vCPU-minutes."]}}